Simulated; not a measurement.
{"material": "amorphous Ta₀.₆Y₀.₄O₂.₁ on 4H-SiC", "family": "amorphous insulators on GaN and silicon carbide", "design": {"channel": "4H-SiC", "host": "Ta", "guest": "Y", "share": 0.4, "nitrogen": 0}, "what": "one periodic stack of amorphous Ta₀.₆Y₀.₄O₂.₁ and 4H-SiC(0001), with two interfaces", "formula": "Ta18Y12C120H24O75Si120", "method": "Quenched from the melt with the learned potential PET-MAD, and partly relaxed in r²SCAN with the channel's inner planes held. The barriers use this stack's line-up, HSE06 edges for the channel, and dielectric-dependent PBE0 edges for the vibrating glass. The channel is two mirrored halves, whose backs are capped with hydrogen and face each other across a gap.", "check_against_measurements": {"summary": "Barriers for holes were compared with 18 photoemission values from three groups, mostly of simple oxides on GaN. A change of insulator within one group's values was 0.63 eV off, against 1.03 eV for predicting no change, but among the metal oxides alone it was hardly better than predicting no change. Barriers for electrons failed the same check (1.6 eV off, no better than no change), and oxynitrides, the interface's own dipole and the other properties are unchecked.", "properties": {"barrier for holes": {"bar": "missed, with an error in a change of 0.63 eV, where 0.5 was allowed and predicting no change gives 1.03", "least_change_taken_as_resolved": "0.65 eV"}}, "failed": {"barrier for electrons": "an error in a change of 1.63 eV, against a bar of 0.50 and 1.60 for predicting no change"}}, "known_limit": "Against 12 measured cases on GaN and SiC, ten of this method's conduction edges were within about 0.8 eV, as often high as low. MgO's was about 3 eV too low, and that of an oxide of Al and Ti 1.5 eV too high. So a change in the barrier for electrons between insulators was no better than predicting none.", "caveats": ["By our own rule, a cell is partly crystallised if its cations' strongest Bragg peak is over half a perfect crystal's. Glassy ones have 0.15 to 0.4 of it, and some lie between.", "The hybrid's gaps of these glasses can miss those of real films by about 2 eV either way. Silica's is 9.9 eV against a measured 8.9 (Afanas'ev and Stesmans, 2000), and MgO's barriers on GaN are 2.3 eV for holes and 0.1 for electrons, against a measured 1.2 and 2.8 (Supardan and colleagues, 2019)."], "quench_ps": 13.8, "partly_crystallised": false, "strongest_bragg_peak_of_the_cations": 0.271, "barriers_ev": {"electrons": 0.028, "holes": 2.595}, "r2scan_gap_at_one_k_point_ev": 2.414, "largest_force_left_ev_angstrom": 0.095, "structure_from_learned_potential": {"lattice_angstrom": [[9.228, 5.328, 0.0], [-9.228, 5.328, 0.0], [0.0, 0.0, 46.703]], "sites_fractional": [["Si", 0.0031, 0.5043, 0.5877], ["Si", 0.1692, 0.8364, 0.5874], ["Si", 0.0048, 0.0027, 0.587], ["Si", 0.1698, 0.3349, 0.5863], ["Si", 0.3364, 0.6661, 0.5856], ["Si", 0.3362, 0.1703, 0.5879], ["Si", 0.5041, 0.5035, 0.5874], ["Si", 0.6688, 0.8373, 0.5877], ["Si", 0.5014, 0.0021, 0.5863], ["Si", 0.6705, 0.3379, 0.5872], ["Si", 0.8361, 0.6695, 0.5876], ["Si", 0.8344, 0.1667, 0.5864], ["C", 0.1701, 0.6691, 0.5734], ["C", 0.3361, 0.0041, 0.5738], ["C", 0.1699, 0.1689, 0.5733], ["C", 0.3361, 0.5, 0.573], ["C", 0.5022, 0.8354, 0.5734], ["C", 0.5023, 0.3362, 0.5739], ["C", 0.6683, 0.6703, 0.574], ["C", 0.8362, 0.0011, 0.5737], ["C", 0.6688, 0.1688, 0.5734], ["C", 0.8366, 0.5032, 0.5735], ["C", 0.0026, 0.8358, 0.5737], ["C", 0.0018, 0.3347, 0.574], ["Si", 0.1669, 0.667, 0.5331], ["Si", 0.3337, 0.0009, 0.5332], ["Si", 0.1673, 0.1669, 0.533], ["Si", 0.3339, 0.4997, 0.5327], ["Si", 0.5004, 0.8336, 0.5329], ["Si", 0.5002, 0.3339, 0.5333], ["Si", 0.6668, 0.6673, 0.5334], ["Si", 0.8338, 0.9998, 0.5331], ["Si", 0.6669, 0.1671, 0.533], ["Si", 0.8339, 0.5007, 0.5333], ["Si", 0.0003, 0.8337, 0.5333], ["Si", 0.0001, 0.3335, 0.5332], ["C", 0.1667, 0.5, 0.5195], ["C", 0.3333, 0.8333, 0.5195], ["C", 0.1667, 1.0, 0.5195], ["C", 0.3333, 0.3333, 0.5195], ["C", 0.5, 0.6667, 0.5195], ["C", 0.5, 0.1667, 0.5195], ["C", 0.6667, 0.5, 0.5195], ["C", 0.8333, 0.8333, 0.5195], ["C", 0.6667, 1.0, 0.5195], ["C", 0.8333, 0.3333, 0.5195], ["C", 0.0, 0.6667, 0.5195], ["C", 0.0, 0.1667, 0.5195], ["Si", 0.1667, 0.5, 0.4789], ["Si", 0.3333, 0.8333, 0.4789], ["Si", 0.1667, 1.0, 0.4789], ["Si", 0.3333, 0.3333, 0.4789], ["Si", 0.5, 0.6667, 0.4789], ["Si", 0.5, 0.1667, 0.4789], ["Si", 0.6667, 0.5, 0.4789], ["Si", 0.8333, 0.8333, 0.4789], ["Si", 0.6667, 1.0, 0.4789], ["Si", 0.8333, 0.3333, 0.4789], ["Si", 0.0, 0.6667, 0.4789], ["Si", 0.0, 0.1667, 0.4789], ["C", 0.1667, 0.6667, 0.4654], ["C", 0.3333, 0.0, 0.4654], ["C", 0.1667, 0.1667, 0.4654], ["C", 0.3333, 0.5, 0.4654], ["C", 0.5, 0.8333, 0.4654], ["C", 0.5, 0.3333, 0.4654], ["C", 0.6667, 0.6667, 0.4654], ["C", 0.8333, 0.0, 0.4654], ["C", 0.6667, 0.1667, 0.4654], ["C", 0.8333, 0.5, 0.4654], ["C", 0.0, 0.8333, 0.4654], ["C", 0.0, 0.3333, 0.4654], ["Si", 0.1667, 0.6667, 0.425], ["Si", 0.3333, 0.0, 0.425], ["Si", 0.1667, 0.1667, 0.425], ["Si", 0.3333, 0.5, 0.425], ["Si", 0.5, 0.8333, 0.425], ["Si", 0.5, 0.3333, 0.425], ["Si", 0.6667, 0.6667, 0.425], ["Si", 0.8333, 0.0, 0.425], ["Si", 0.6667, 0.1667, 0.425], ["Si", 0.8333, 0.5, 0.425], ["Si", 0.0, 0.8333, 0.425], ["Si", 0.0, 0.3333, 0.425], ["C", 1.0, 0.5, 0.4117], ["C", 0.1667, 0.8333, 0.4117], ["C", 0.0, 0.0, 0.4117], ["C", 0.1667, 0.3333, 0.4117], ["C", 0.3333, 0.6667, 0.4117], ["C", 0.3333, 0.1667, 0.4117], ["C", 0.5, 0.5, 0.4117], ["C", 0.6667, 0.8333, 0.4117], ["C", 0.5, 1.0, 0.4117], ["C", 0.6667, 0.3333, 0.4117], ["C", 0.8333, 0.6667, 0.4117], ["C", 0.8333, 0.1667, 0.4117], ["Si", 1.0, 0.5, 0.3711], ["Si", 0.1667, 0.8333, 0.3711], ["Si", 0.0, 0.0, 0.3711], ["Si", 0.1667, 0.3333, 0.3711], ["Si", 0.3333, 0.6667, 0.3711], ["Si", 0.3333, 0.1667, 0.3711], ["Si", 0.5, 0.5, 0.3711], ["Si", 0.6667, 0.8333, 0.3711], ["Si", 0.5, 1.0, 0.3711], ["Si", 0.6667, 0.3333, 0.3711], ["Si", 0.8333, 0.6667, 0.3711], ["Si", 0.8333, 0.1667, 0.3711], ["C", 0.1667, 0.6667, 0.3576], ["C", 0.3333, 0.0, 0.3576], ["C", 0.1667, 0.1667, 0.3576], ["C", 0.3333, 0.5, 0.3576], ["C", 0.5, 0.8333, 0.3576], ["C", 0.5, 0.3333, 0.3576], ["C", 0.6667, 0.6667, 0.3576], ["C", 0.8333, 0.0, 0.3576], ["C", 0.6667, 0.1667, 0.3576], ["C", 0.8333, 0.5, 0.3576], ["C", 0.0, 0.8333, 0.3576], ["C", 0.0, 0.3333, 0.3576], ["H", 0.1667, 0.6667, 0.3347], ["H", 0.3333, 0.0, 0.3347], ["H", 0.1667, 0.1667, 0.3347], ["H", 0.3333, 0.5, 0.3347], ["H", 0.5, 0.8333, 0.3347], ["H", 0.5, 0.3333, 0.3347], ["H", 0.6667, 0.6667, 0.3347], ["H", 0.8333, 0.0, 0.3347], ["H", 0.6667, 0.1667, 0.3347], ["H", 0.8333, 0.5, 0.3347], ["H", 0.0, 0.8333, 0.3347], ["H", 0.0, 0.3333, 0.3347], ["Si", 0.003, 0.501, 0.0], ["Si", 0.1638, 0.8314, 0.9987], ["Si", 0.9968, 0.0015, 0.0016], ["Si", 0.168, 0.3379, 0.0016], ["Si", 0.3335, 0.6709, 0.9991], ["Si", 0.3296, 0.1669, 0.0002], ["Si", 0.4994, 0.5015, 0.0], ["Si", 0.666, 0.8427, 0.0005], ["Si", 0.4974, 0.0024, 0.9987], ["Si", 0.6647, 0.3343, 0.9995], ["Si", 0.8334, 0.6667, 0.9987], ["Si", 0.8346, 0.1703, 0.9994], ["C", 0.1668, 0.6688, 0.0136], ["C", 0.3302, 0.0007, 0.0127], ["C", 0.1657, 0.1685, 0.014], ["C", 0.3351, 0.5038, 0.0135], ["C", 0.4977, 0.8374, 0.0135], ["C", 0.498, 0.3338, 0.0131], ["C", 0.6667, 0.6698, 0.0123], ["C", 0.8339, 0.0044, 0.0143], ["C", 0.6654, 0.1683, 0.0128], ["C", 0.8325, 0.5002, 0.0127], ["C", 0.9981, 0.8336, 0.0128], ["C", 0.0009, 0.3348, 0.0139], ["Si", 0.167, 0.6673, 0.0536], ["Si", 0.3328, 0.9998, 0.0534], ["Si", 0.1666, 0.1669, 0.0543], ["Si", 0.3338, 0.5011, 0.0539], ["Si", 0.4992, 0.8342, 0.0537], ["Si", 0.4997, 0.3332, 0.0538], ["Si", 0.6668, 0.6672, 0.0533], ["Si", 0.8334, 0.0009, 0.0542], ["Si", 0.6664, 0.1668, 0.0534], ["Si", 0.8331, 0.4999, 0.0534], ["Si", 0.9995, 0.8329, 0.0536], ["Si", 0.0, 0.3335, 0.054], ["C", 0.1667, 0.5, 0.0673], ["C", 0.3333, 0.8333, 0.0673], ["C", 0.1667, 1.0, 0.0673], ["C", 0.3333, 0.3333, 0.0673], ["C", 0.5, 0.6667, 0.0673], ["C", 0.5, 0.1667, 0.0673], ["C", 0.6667, 0.5, 0.0673], ["C", 0.8333, 0.8333, 0.0673], ["C", 0.6667, 1.0, 0.0673], ["C", 0.8333, 0.3333, 0.0673], ["C", 0.0, 0.6667, 0.0673], ["C", 0.0, 0.1667, 0.0673], ["Si", 0.1667, 0.5, 0.1078], ["Si", 0.3333, 0.8333, 0.1078], ["Si", 0.1667, 1.0, 0.1078], ["Si", 0.3333, 0.3333, 0.1078], ["Si", 0.5, 0.6667, 0.1078], ["Si", 0.5, 0.1667, 0.1078], ["Si", 0.6667, 0.5, 0.1078], ["Si", 0.8333, 0.8333, 0.1078], ["Si", 0.6667, 1.0, 0.1078], ["Si", 0.8333, 0.3333, 0.1078], ["Si", 0.0, 0.6667, 0.1078], ["Si", 0.0, 0.1667, 0.1078], ["C", 0.1667, 0.6667, 0.1213], ["C", 0.3333, 0.0, 0.1213], ["C", 0.1667, 0.1667, 0.1213], ["C", 0.3333, 0.5, 0.1213], ["C", 0.5, 0.8333, 0.1213], ["C", 0.5, 0.3333, 0.1213], ["C", 0.6667, 0.6667, 0.1213], ["C", 0.8333, 0.0, 0.1213], ["C", 0.6667, 0.1667, 0.1213], ["C", 0.8333, 0.5, 0.1213], ["C", 0.0, 0.8333, 0.1213], ["C", 0.0, 0.3333, 0.1213], ["Si", 0.1667, 0.6667, 0.1617], ["Si", 0.3333, 0.0, 0.1617], ["Si", 0.1667, 0.1667, 0.1617], ["Si", 0.3333, 0.5, 0.1617], ["Si", 0.5, 0.8333, 0.1617], ["Si", 0.5, 0.3333, 0.1617], ["Si", 0.6667, 0.6667, 0.1617], ["Si", 0.8333, 0.0, 0.1617], ["Si", 0.6667, 0.1667, 0.1617], ["Si", 0.8333, 0.5, 0.1617], ["Si", 0.0, 0.8333, 0.1617], ["Si", 0.0, 0.3333, 0.1617], ["C", 1.0, 0.5, 0.1751], ["C", 0.1667, 0.8333, 0.1751], ["C", 0.0, 0.0, 0.1751], ["C", 0.1667, 0.3333, 0.1751], ["C", 0.3333, 0.6667, 0.1751], ["C", 0.3333, 0.1667, 0.1751], ["C", 0.5, 0.5, 0.1751], ["C", 0.6667, 0.8333, 0.1751], ["C", 0.5, 1.0, 0.1751], ["C", 0.6667, 0.3333, 0.1751], ["C", 0.8333, 0.6667, 0.1751], ["C", 0.8333, 0.1667, 0.1751], ["Si", 1.0, 0.5, 0.2156], ["Si", 0.1667, 0.8333, 0.2156], ["Si", 0.0, 0.0, 0.2156], ["Si", 0.1667, 0.3333, 0.2156], ["Si", 0.3333, 0.6667, 0.2156], ["Si", 0.3333, 0.1667, 0.2156], ["Si", 0.5, 0.5, 0.2156], ["Si", 0.6667, 0.8333, 0.2156], ["Si", 0.5, 1.0, 0.2156], ["Si", 0.6667, 0.3333, 0.2156], ["Si", 0.8333, 0.6667, 0.2156], ["Si", 0.8333, 0.1667, 0.2156], ["C", 0.1667, 0.6667, 0.2292], ["C", 0.3333, 0.0, 0.2292], ["C", 0.1667, 0.1667, 0.2292], ["C", 0.3333, 0.5, 0.2292], ["C", 0.5, 0.8333, 0.2292], ["C", 0.5, 0.3333, 0.2292], ["C", 0.6667, 0.6667, 0.2292], ["C", 0.8333, 0.0, 0.2292], ["C", 0.6667, 0.1667, 0.2292], ["C", 0.8333, 0.5, 0.2292], ["C", 0.0, 0.8333, 0.2292], ["C", 0.0, 0.3333, 0.2292], ["H", 0.1667, 0.6667, 0.2521], ["H", 0.3333, 0.0, 0.2521], ["H", 0.1667, 0.1667, 0.2521], ["H", 0.3333, 0.5, 0.2521], ["H", 0.5, 0.8333, 0.2521], ["H", 0.5, 0.3333, 0.2521], ["H", 0.6667, 0.6667, 0.2521], ["H", 0.8333, 0.0, 0.2521], ["H", 0.6667, 0.1667, 0.2521], ["H", 0.8333, 0.5, 0.2521], ["H", 0.0, 0.8333, 0.2521], ["H", 0.0, 0.3333, 0.2521], ["O", 0.1935, 0.049, 0.6784], ["Ta", 0.2181, 0.2716, 0.8796], ["Ta", 0.0413, 0.9764, 0.8235], ["O", 0.6487, 0.3326, 0.9636], ["Y", 0.7728, 0.4228, 0.7899], ["O", 0.671, 0.8538, 0.6231], ["O", 0.4363, 0.3012, 0.7224], ["O", 0.7061, 0.1918, 0.6674], ["O", 0.6385, 0.9542, 0.7333], ["Y", 0.9516, 0.5839, 0.9324], ["O", 0.2765, 0.8509, 0.7711], ["O", 0.3295, 0.3292, 0.9196], ["O", 0.5014, 0.509, 0.6232], ["O", 0.4004, 0.2207, 0.787], ["O", 0.0147, 0.1226, 0.8112], ["Y", 0.6757, 0.7127, 0.9395], ["O", 0.5007, 0.0583, 0.8423], ["Ta", 0.3405, 0.5046, 0.6498], ["O", 0.1772, 0.3362, 0.9659], ["O", 0.168, 0.78, 0.6908], ["O", 0.8244, 0.157, 0.622], ["Ta", 0.5754, 0.8204, 0.7023], ["O", 0.4989, 0.7902, 0.7851], ["Ta", 0.072, 0.7707, 0.7715], ["O", 0.6659, 0.3379, 0.6217], ["O", 0.0091, 0.5041, 0.6222], ["O", 0.6715, 0.8638, 0.9665], ["O", 0.1781, 0.3368, 0.6221], ["O", 0.6519, 0.7051, 0.7172], ["Ta", 0.4356, 0.1859, 0.8285], ["O", 0.6005, 0.8385, 0.857], ["Y", 0.3101, 0.9555, 0.9311], ["O", 0.0233, 0.0219, 0.6221], ["O", 0.3865, 0.7428, 0.726], ["O", 0.1878, 0.5179, 0.6667], ["O", 0.1601, 0.0432, 0.9144], ["Ta", 0.5893, 0.9932, 0.8698], ["O", 0.344, 0.6531, 0.6209], ["O", 0.9339, 0.8074, 0.85], ["O", 0.9941, 0.7371, 0.7356], ["O", 0.4821, 0.942, 0.9027], ["Ta", 0.1417, 0.1697, 0.9425], ["Ta", 0.6564, 0.0172, 0.6489], ["O", 0.1014, 0.5179, 0.9035], ["Ta", 0.5179, 0.3535, 0.9351], ["O", 0.006, 0.0206, 0.9659], ["Ta", 0.9507, 0.3551, 0.884], ["Y", 0.6822, 0.1529, 0.9339], ["O", 0.7675, 0.1342, 0.885], ["O", 0.3331, 0.1768, 0.6234], ["O", 0.4985, 0.665, 0.9111], ["O", 0.3322, 0.3354, 0.6659], ["Y", 0.0238, 0.3359, 0.8142], ["O", 0.9137, 0.8099, 0.6836], ["Ta", 0.3694, 0.1541, 0.7494], ["Ta", 0.4577, 0.8789, 0.7545], ["O", 0.0125, 0.4998, 0.9658], ["Y", 0.954, 0.3408, 0.6536], ["O", 0.9211, 0.4177, 0.8502], ["Ta", 0.0812, 0.8772, 0.7029], ["Ta", 0.4405, 0.5876, 0.7909], ["O", 0.7221, 0.4777, 0.7464], ["Y", 0.5269, 0.2922, 0.6557], ["O", 0.6408, 0.4865, 0.6842], ["O", 0.2304, 0.0166, 0.8206], ["O", 0.5075, 0.9979, 0.6219], ["O", 0.6131, 0.3462, 0.8247], ["O", 0.3325, 0.4652, 0.8725], ["O", 0.0266, 0.1928, 0.6691], ["O", 0.4902, 0.1852, 0.9179], ["O", 0.533, 0.5766, 0.8226], ["O", 0.1779, 0.8405, 0.6217], ["Y", 0.2615, 0.7598, 0.652], ["O", 0.8283, 0.8219, 0.9037], ["O", 0.0855, 0.779, 0.9029], ["O", 0.0673, 0.2365, 0.9125], ["O", 0.8314, 0.6742, 0.6218], ["O", 0.4878, 0.5204, 0.7579], ["O", 0.7325, 0.9273, 0.6758], ["O", 0.8221, 0.3669, 0.9121], ["O", 0.5036, 0.4946, 0.9642], ["Y", 0.2869, 0.5323, 0.9286], ["O", 0.2462, 0.4837, 0.7972], ["O", 0.3348, 0.6676, 0.9647], ["O", 0.8384, 0.2776, 0.7907], ["O", 0.6379, 0.5027, 0.9113], ["O", 0.8348, 0.1755, 0.9651], ["O", 0.4909, 0.0119, 0.9637], ["O", 0.4879, 0.6477, 0.6729], ["O", 0.8336, 0.6613, 0.9634], ["O", 0.3178, 0.1717, 0.9639], ["O", 0.366, 0.2423, 0.8595], ["Ta", 0.6006, 0.5052, 0.724], ["O", 0.001, 0.5986, 0.7898], ["O", 0.4899, 0.0773, 0.7465], ["Y", 0.726, 0.7089, 0.6556], ["Y", 0.5649, 0.6234, 0.8703], ["O", 0.0875, 0.0637, 0.8641], ["O", 0.0685, 0.2915, 0.8605], ["O", 0.9743, 0.8525, 0.7903], ["Ta", 0.1532, 0.1536, 0.6506], ["Ta", 0.0045, 0.8835, 0.8874], ["O", 0.1592, 0.8263, 0.9639], ["O", 0.1828, 0.0145, 0.7388], ["O", 0.4835, 0.897, 0.6737]]}, "structure_after_r2scan": {"lattice_angstrom": [[9.228, 5.328, 0.0], [-9.228, 5.328, 0.0], [0.0, 0.0, 46.703]], "sites_fractional": [["Si", 0.0013, 0.5015, 0.588], ["Si", 0.1676, 0.8334, 0.5872], ["Si", 0.0022, 0.9987, 0.5863], ["Si", 0.1665, 0.3302, 0.5857], ["Si", 0.3335, 0.6624, 0.5858], ["Si", 0.3331, 0.1659, 0.5872], ["Si", 0.5013, 0.5, 0.5869], ["Si", 0.6666, 0.8338, 0.5871], ["Si", 0.4991, 0.9995, 0.5858], ["Si", 0.6683, 0.3346, 0.587], ["Si", 0.8346, 0.6663, 0.5871], ["Si", 0.8307, 0.1621, 0.5862], ["C", 0.1679, 0.6659, 0.5736], ["C", 0.3339, 0.0008, 0.5735], ["C", 0.1675, 0.1655, 0.5729], ["C", 0.3334, 0.497, 0.5729], ["C", 0.4995, 0.8321, 0.5735], ["C", 0.5003, 0.333, 0.5739], ["C", 0.6665, 0.6671, 0.5738], ["C", 0.8341, 0.998, 0.5734], ["C", 0.6667, 0.1662, 0.5732], ["C", 0.835, 0.4999, 0.5736], ["C", 0.001, 0.8327, 0.5734], ["C", 0.9989, 0.3316, 0.5743], ["Si", 0.1665, 0.6664, 0.5331], ["Si", 0.3334, 0.0003, 0.533], ["Si", 0.167, 0.1664, 0.5327], ["Si", 0.3334, 0.4992, 0.5326], ["Si", 0.4998, 0.833, 0.5329], ["Si", 0.4999, 0.3333, 0.5332], ["Si", 0.6665, 0.6668, 0.5332], ["Si", 0.8334, 0.9993, 0.5329], ["Si", 0.6666, 0.1668, 0.5329], ["Si", 0.8338, 0.5, 0.5332], ["Si", 0.0001, 0.8331, 0.5331], ["Si", 0.9995, 0.3331, 0.5332], ["C", 0.1667, 0.5, 0.5195], ["C", 0.3333, 0.8333, 0.5195], ["C", 0.1667, 1.0, 0.5195], ["C", 0.3333, 0.3333, 0.5195], ["C", 0.5, 0.6667, 0.5195], ["C", 0.5, 0.1667, 0.5195], ["C", 0.6667, 0.5, 0.5195], ["C", 0.8333, 0.8333, 0.5195], ["C", 0.6667, 1.0, 0.5195], ["C", 0.8333, 0.3333, 0.5195], ["C", 0.0, 0.6667, 0.5195], ["C", 0.0, 0.1667, 0.5195], ["Si", 0.1667, 0.5, 0.4789], ["Si", 0.3333, 0.8333, 0.4789], ["Si", 0.1667, 1.0, 0.4789], ["Si", 0.3333, 0.3333, 0.4789], ["Si", 0.5, 0.6667, 0.4789], ["Si", 0.5, 0.1667, 0.4789], ["Si", 0.6667, 0.5, 0.4789], ["Si", 0.8333, 0.8333, 0.4789], ["Si", 0.6667, 1.0, 0.4789], ["Si", 0.8333, 0.3333, 0.4789], ["Si", 0.0, 0.6667, 0.4789], ["Si", 0.0, 0.1667, 0.4789], ["C", 0.1667, 0.6667, 0.4654], ["C", 0.3333, 0.0, 0.4654], ["C", 0.1667, 0.1667, 0.4654], ["C", 0.3333, 0.5, 0.4654], ["C", 0.5, 0.8333, 0.4654], ["C", 0.5, 0.3333, 0.4654], ["C", 0.6667, 0.6667, 0.4654], ["C", 0.8333, 0.0, 0.4654], ["C", 0.6667, 0.1667, 0.4654], ["C", 0.8333, 0.5, 0.4654], ["C", 0.0, 0.8333, 0.4654], ["C", 0.0, 0.3333, 0.4654], ["Si", 0.1667, 0.6667, 0.425], ["Si", 0.3333, 0.0, 0.425], ["Si", 0.1667, 0.1667, 0.425], ["Si", 0.3333, 0.5, 0.425], ["Si", 0.5, 0.8333, 0.425], ["Si", 0.5, 0.3333, 0.425], ["Si", 0.6667, 0.6667, 0.425], ["Si", 0.8333, 0.0, 0.425], ["Si", 0.6667, 0.1667, 0.425], ["Si", 0.8333, 0.5, 0.425], ["Si", 0.0, 0.8333, 0.425], ["Si", 0.0, 0.3333, 0.425], ["C", 1.0, 0.5, 0.4117], ["C", 0.1667, 0.8333, 0.4117], ["C", 0.0, 0.0, 0.4117], ["C", 0.1667, 0.3333, 0.4117], ["C", 0.3333, 0.6667, 0.4117], ["C", 0.3333, 0.1667, 0.4117], ["C", 0.5, 0.5, 0.4117], ["C", 0.6667, 0.8333, 0.4117], ["C", 0.5, 1.0, 0.4117], ["C", 0.6667, 0.3333, 0.4117], ["C", 0.8333, 0.6667, 0.4117], ["C", 0.8333, 0.1667, 0.4117], ["Si", 1.0, 0.5, 0.3711], ["Si", 0.1667, 0.8333, 0.3711], ["Si", 0.0, 0.0, 0.3711], ["Si", 0.1667, 0.3333, 0.3711], ["Si", 0.3333, 0.6667, 0.3711], ["Si", 0.3333, 0.1667, 0.3711], ["Si", 0.5, 0.5, 0.3711], ["Si", 0.6667, 0.8333, 0.3711], ["Si", 0.5, 1.0, 0.3711], ["Si", 0.6667, 0.3333, 0.3711], ["Si", 0.8333, 0.6667, 0.3711], ["Si", 0.8333, 0.1667, 0.3711], ["C", 0.1667, 0.6667, 0.3576], ["C", 0.3333, 0.0, 0.3576], ["C", 0.1667, 0.1667, 0.3576], ["C", 0.3333, 0.5, 0.3576], ["C", 0.5, 0.8333, 0.3576], ["C", 0.5, 0.3333, 0.3576], ["C", 0.6667, 0.6667, 0.3576], ["C", 0.8333, 0.0, 0.3576], ["C", 0.6667, 0.1667, 0.3576], ["C", 0.8333, 0.5, 0.3576], ["C", 0.0, 0.8333, 0.3576], ["C", 0.0, 0.3333, 0.3576], ["H", 0.1667, 0.6667, 0.3347], ["H", 0.3333, 0.0, 0.3347], ["H", 0.1667, 0.1667, 0.3347], ["H", 0.3333, 0.5, 0.3347], ["H", 0.5, 0.8333, 0.3347], ["H", 0.5, 0.3333, 0.3347], ["H", 0.6667, 0.6667, 0.3347], ["H", 0.8333, 0.0, 0.3347], ["H", 0.6667, 0.1667, 0.3347], ["H", 0.8333, 0.5, 0.3347], ["H", 0.0, 0.8333, 0.3347], ["H", 0.0, 0.3333, 0.3347], ["Si", 0.003, 0.4993, 0.0004], ["Si", 0.1636, 0.8297, 0.9989], ["Si", 0.9963, 0.9991, 0.0018], ["Si", 0.1671, 0.3357, 0.0017], ["Si", 0.3334, 0.6695, 0.9993], ["Si", 0.3296, 0.1651, 0.0005], ["Si", 0.4991, 0.5, 0.0], ["Si", 0.6661, 0.8404, 0.0002], ["Si", 0.4977, 0.0005, 0.9991], ["Si", 0.665, 0.3327, 0.0], ["Si", 0.8339, 0.6649, 0.9989], ["Si", 0.8348, 0.1683, 0.9997], ["C", 0.167, 0.6676, 0.0137], ["C", 0.3303, 0.9992, 0.0126], ["C", 0.1654, 0.1667, 0.014], ["C", 0.3346, 0.5021, 0.0133], ["C", 0.4983, 0.8356, 0.0134], ["C", 0.4979, 0.3325, 0.013], ["C", 0.6667, 0.6681, 0.0122], ["C", 0.8333, 0.0021, 0.0143], ["C", 0.6656, 0.167, 0.0129], ["C", 0.8328, 0.4987, 0.0129], ["C", 0.9984, 0.8323, 0.0128], ["C", 0.0007, 0.3332, 0.0141], ["Si", 0.1671, 0.6672, 0.0537], ["Si", 0.3327, 0.9994, 0.0535], ["Si", 0.1664, 0.1665, 0.0543], ["Si", 0.3337, 0.5008, 0.0539], ["Si", 0.4994, 0.8339, 0.0536], ["Si", 0.4995, 0.3329, 0.0539], ["Si", 0.6667, 0.6669, 0.0533], ["Si", 0.8332, 0.0005, 0.0542], ["Si", 0.6665, 0.1665, 0.0535], ["Si", 0.8332, 0.4996, 0.0536], ["Si", 0.9995, 0.8326, 0.0536], ["Si", 0.0, 0.3332, 0.0541], ["C", 0.1667, 0.5, 0.0673], ["C", 0.3333, 0.8333, 0.0673], ["C", 0.1667, 1.0, 0.0673], ["C", 0.3333, 0.3333, 0.0673], ["C", 0.5, 0.6667, 0.0673], ["C", 0.5, 0.1667, 0.0673], ["C", 0.6667, 0.5, 0.0673], ["C", 0.8333, 0.8333, 0.0673], ["C", 0.6667, 1.0, 0.0673], ["C", 0.8333, 0.3333, 0.0673], ["C", 0.0, 0.6667, 0.0673], ["C", 0.0, 0.1667, 0.0673], ["Si", 0.1667, 0.5, 0.1078], ["Si", 0.3333, 0.8333, 0.1078], ["Si", 0.1667, 1.0, 0.1078], ["Si", 0.3333, 0.3333, 0.1078], ["Si", 0.5, 0.6667, 0.1078], ["Si", 0.5, 0.1667, 0.1078], ["Si", 0.6667, 0.5, 0.1078], ["Si", 0.8333, 0.8333, 0.1078], ["Si", 0.6667, 1.0, 0.1078], ["Si", 0.8333, 0.3333, 0.1078], ["Si", 0.0, 0.6667, 0.1078], ["Si", 0.0, 0.1667, 0.1078], ["C", 0.1667, 0.6667, 0.1213], ["C", 0.3333, 0.0, 0.1213], ["C", 0.1667, 0.1667, 0.1213], ["C", 0.3333, 0.5, 0.1213], ["C", 0.5, 0.8333, 0.1213], ["C", 0.5, 0.3333, 0.1213], ["C", 0.6667, 0.6667, 0.1213], ["C", 0.8333, 0.0, 0.1213], ["C", 0.6667, 0.1667, 0.1213], ["C", 0.8333, 0.5, 0.1213], ["C", 0.0, 0.8333, 0.1213], ["C", 0.0, 0.3333, 0.1213], ["Si", 0.1667, 0.6667, 0.1617], ["Si", 0.3333, 0.0, 0.1617], ["Si", 0.1667, 0.1667, 0.1617], ["Si", 0.3333, 0.5, 0.1617], ["Si", 0.5, 0.8333, 0.1617], ["Si", 0.5, 0.3333, 0.1617], ["Si", 0.6667, 0.6667, 0.1617], ["Si", 0.8333, 0.0, 0.1617], ["Si", 0.6667, 0.1667, 0.1617], ["Si", 0.8333, 0.5, 0.1617], ["Si", 0.0, 0.8333, 0.1617], ["Si", 0.0, 0.3333, 0.1617], ["C", 1.0, 0.5, 0.1751], ["C", 0.1667, 0.8333, 0.1751], ["C", 0.0, 0.0, 0.1751], ["C", 0.1667, 0.3333, 0.1751], ["C", 0.3333, 0.6667, 0.1751], ["C", 0.3333, 0.1667, 0.1751], ["C", 0.5, 0.5, 0.1751], ["C", 0.6667, 0.8333, 0.1751], ["C", 0.5, 1.0, 0.1751], ["C", 0.6667, 0.3333, 0.1751], ["C", 0.8333, 0.6667, 0.1751], ["C", 0.8333, 0.1667, 0.1751], ["Si", 1.0, 0.5, 0.2156], ["Si", 0.1667, 0.8333, 0.2156], ["Si", 0.0, 0.0, 0.2156], ["Si", 0.1667, 0.3333, 0.2156], ["Si", 0.3333, 0.6667, 0.2156], ["Si", 0.3333, 0.1667, 0.2156], ["Si", 0.5, 0.5, 0.2156], ["Si", 0.6667, 0.8333, 0.2156], ["Si", 0.5, 1.0, 0.2156], ["Si", 0.6667, 0.3333, 0.2156], ["Si", 0.8333, 0.6667, 0.2156], ["Si", 0.8333, 0.1667, 0.2156], ["C", 0.1667, 0.6667, 0.2292], ["C", 0.3333, 0.0, 0.2292], ["C", 0.1667, 0.1667, 0.2292], ["C", 0.3333, 0.5, 0.2292], ["C", 0.5, 0.8333, 0.2292], ["C", 0.5, 0.3333, 0.2292], ["C", 0.6667, 0.6667, 0.2292], ["C", 0.8333, 0.0, 0.2292], ["C", 0.6667, 0.1667, 0.2292], ["C", 0.8333, 0.5, 0.2292], ["C", 0.0, 0.8333, 0.2292], ["C", 0.0, 0.3333, 0.2292], ["H", 0.1667, 0.6667, 0.2521], ["H", 0.3333, 0.0, 0.2521], ["H", 0.1667, 0.1667, 0.2521], ["H", 0.3333, 0.5, 0.2521], ["H", 0.5, 0.8333, 0.2521], ["H", 0.5, 0.3333, 0.2521], ["H", 0.6667, 0.6667, 0.2521], ["H", 0.8333, 0.0, 0.2521], ["H", 0.6667, 0.1667, 0.2521], ["H", 0.8333, 0.5, 0.2521], ["H", 0.0, 0.8333, 0.2521], ["H", 0.0, 0.3333, 0.2521], ["O", 0.1802, 0.0335, 0.6784], ["Ta", 0.2252, 0.261, 0.88], ["Ta", 0.0291, 0.9795, 0.8236], ["O", 0.6489, 0.3289, 0.964], ["Y", 0.7301, 0.3901, 0.7874], ["O", 0.665, 0.8455, 0.6227], ["O", 0.4181, 0.2735, 0.7225], ["O", 0.6945, 0.1727, 0.6673], ["O", 0.6065, 0.9166, 0.7338], ["Y", 0.9582, 0.5852, 0.9334], ["O", 0.2453, 0.8265, 0.7694], ["O", 0.3292, 0.3224, 0.92], ["O", 0.4965, 0.5047, 0.6226], ["O", 0.4529, 0.1802, 0.7835], ["O", 0.9538, 0.0927, 0.8151], ["Y", 0.6794, 0.7072, 0.9395], ["O", 0.5004, 0.0473, 0.842], ["Ta", 0.3295, 0.4881, 0.6487], ["O", 0.1766, 0.3321, 0.9659], ["O", 0.1483, 0.7619, 0.6919], ["O", 0.8167, 0.1467, 0.6218], ["Ta", 0.5596, 0.794, 0.7008], ["O", 0.4526, 0.7458, 0.7821], ["Ta", 0.041, 0.7554, 0.77], ["O", 0.6645, 0.3337, 0.6218], ["O", 0.0102, 0.5029, 0.623], ["O", 0.672, 0.8576, 0.966], ["O", 0.172, 0.3265, 0.6216], ["O", 0.6295, 0.6753, 0.7172], ["Ta", 0.434, 0.1718, 0.8285], ["O", 0.6102, 0.8353, 0.8586], ["Y", 0.3133, 0.9511, 0.9317], ["O", 0.0177, 0.0125, 0.6215], ["O", 0.3576, 0.703, 0.7221], ["O", 0.1766, 0.4968, 0.6668], ["O", 0.1606, 0.0404, 0.9139], ["Ta", 0.5944, 0.9879, 0.8704], ["O", 0.335, 0.6439, 0.6212], ["O", 0.9519, 0.804, 0.8491], ["O", 0.957, 0.724, 0.7346], ["O", 0.4852, 0.9366, 0.9028], ["Ta", 0.1405, 0.1643, 0.9431], ["Ta", 0.643, 0.998, 0.6483], ["O", 0.1121, 0.5145, 0.9045], ["Ta", 0.5181, 0.3468, 0.9358], ["O", 0.0042, 0.0145, 0.9659], ["Ta", 0.9609, 0.3471, 0.8867], ["Y", 0.6838, 0.1474, 0.9347], ["O", 0.7714, 0.1278, 0.8863], ["O", 0.3271, 0.1677, 0.6228], ["O", 0.5028, 0.6573, 0.9105], ["O", 0.3232, 0.3202, 0.665], ["Y", 0.0041, 0.3219, 0.8162], ["O", 0.8991, 0.7924, 0.6813], ["Ta", 0.3546, 0.1191, 0.7477], ["Ta", 0.4171, 0.8358, 0.7505], ["O", 0.0125, 0.4964, 0.9662], ["Y", 0.9416, 0.3253, 0.6531], ["O", 0.9238, 0.4069, 0.8533], ["Ta", 0.0608, 0.8612, 0.7024], ["Ta", 0.4249, 0.5582, 0.791], ["O", 0.7135, 0.4478, 0.7416], ["Y", 0.5179, 0.2649, 0.6547], ["O", 0.6232, 0.461, 0.6829], ["O", 0.2258, 0.0707, 0.8144], ["O", 0.506, 0.9992, 0.6215], ["O", 0.5945, 0.3485, 0.8266], ["O", 0.3502, 0.4489, 0.8709], ["O", 0.0169, 0.1793, 0.6681], ["O", 0.4921, 0.1801, 0.9183], ["O", 0.533, 0.5801, 0.8224], ["O", 0.1762, 0.8363, 0.6216], ["Y", 0.2259, 0.7263, 0.6517], ["O", 0.833, 0.8008, 0.9028], ["O", 0.0999, 0.7778, 0.9027], ["O", 0.0677, 0.2313, 0.9126], ["O", 0.8302, 0.6674, 0.6213], ["O", 0.4855, 0.4885, 0.7602], ["O", 0.7191, 0.9083, 0.6764], ["O", 0.8327, 0.363, 0.9141], ["O", 0.5021, 0.4924, 0.9639], ["Y", 0.2951, 0.5295, 0.9302], ["O", 0.2323, 0.4381, 0.7985], ["O", 0.3355, 0.6684, 0.9647], ["O", 0.8165, 0.2651, 0.7935], ["O", 0.6395, 0.4937, 0.9119], ["O", 0.8367, 0.1712, 0.9653], ["O", 0.4919, 0.0092, 0.964], ["O", 0.4781, 0.627, 0.6722], ["O", 0.835, 0.6575, 0.9636], ["O", 0.3182, 0.1688, 0.9639], ["O", 0.3574, 0.2052, 0.8621], ["Ta", 0.584, 0.4757, 0.7227], ["O", 0.9556, 0.5805, 0.7873], ["O", 0.4364, 0.0188, 0.7331], ["Y", 0.7103, 0.6865, 0.6535], ["Y", 0.576, 0.6182, 0.8703], ["O", 0.0804, 0.0563, 0.8641], ["O", 0.0806, 0.2907, 0.861], ["O", 0.9666, 0.8523, 0.7909], ["Ta", 0.1451, 0.1401, 0.6503], ["Ta", 0.0125, 0.8755, 0.887], ["O", 0.1582, 0.8232, 0.9639], ["O", 0.1582, 0.9961, 0.7396], ["O", 0.4677, 0.8699, 0.6715]]}, "definitions": "The barrier for holes is the channel's valence edge less the insulator's, and that for electrons is the insulator's conduction edge less the channel's. By our own rule, the glass's valence edge passes over one filled level for every 20 anions, which in oxides usually puts it 0.2 to 0.7 eV under the highest, and with nitrogen can put it further. Its conduction edge passes over up to as many empty levels that are spread over fewer than ten atoms.", "run_times": ["r²SCAN and HSE06 on the channel's crystal (8 atoms): 8 s on 16 vCPUs (Intel Xeon).", "melt, quench and vibrations of the glass with PET-MAD, 6 runs (99 atoms): 1,060 to 2,200 s each on 4 vCPUs (AMD EPYC, Intel Xeon).", "r²SCAN relaxation of the glass in the DFT code, 6 runs (99 atoms): 220 to 513 s each on 16 vCPUs (AMD EPYC, Intel Xeon).", "levels of the glass in the DFT code, once with HSE06 and twice with dielectric-dependent PBE0, 6 runs (99 atoms): 176 to 459 s each on 16 vCPUs (AMD EPYC, Intel Xeon).", "melt and quench of the insulator on the channel with PET-MAD, 10 runs (273 atoms): 1,175 to 2,125 s each on 16 vCPUs (AMD EPYC, Intel Xeon).", "r²SCAN relaxation of the stack in the DFT code, 10 runs (369 atoms): 215 to 579 s each on 16 vCPUs (AMD EPYC, Intel Xeon)."]}